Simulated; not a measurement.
{"formula": "P2S3", "space_group": "P2_1/c", "property": "refractive index and optical absorption", "method": {"name": "r²SCAN+rVV10 by independent particles, moved to HSE06's gap, without excitons, local fields, phonons or spin–orbit coupling", "program": "dft", "known_error": "In our tests on 54 crystals with direct gaps over 1.2 eV, it missed the refractive index measured below the gap by 3% on average, while Abbe numbers were about a quarter too high, and absorption near the edge was often only half the measured."}, "notes": ["Local fields would lower the index and the absorption most for light polarised perpendicular to its layers. In our tests on four layered semiconductors, that index less the one within the layers was 0.2 to 0.6 too high, so a large birefringence may be half the real one, and a small one many times too small or of the wrong sign.", "The onsets share the error of HSE06's gap. In our tests on 150 semiconductors to which it gave 1 to 4 eV, HSE06 missed the measured gap by 0.3 eV on average, and was up to about 1 eV too narrow in ionic ones.", "Coordinates of k are in the reciprocal axes of the conventional cell.", "The remaining notes are on the crystal's structure and ground state.", "A crystal with this formula and space group has been made, but this one began from another, predicted structure, and needn't have the same arrangement of atoms.", "The gap in r²SCAN+rVV10 is typically 20 to 30% too narrow, by our tests."], "structure": {"cell": {"a": 4.373, "b": 9.608, "c": 11.587, "beta": 111.59}, "sites": [["P", "4e", 0.1093, 0.1834, 0.4851], ["P", "4e", 0.3926, 0.1978, 0.7704], ["S", "4e", 0.1519, 0.6313, 0.597], ["S", "4e", 0.2947, 0.1126, 0.3492], ["S", "4e", 0.5112, 0.2096, 0.1237]], "relaxed_in": "r²SCAN+rVV10", "starting_structure": "a calculated one from the Alexandria database"}, "values": {"refractive_index_at_long_wavelengths": 2.51, "electronic_permittivity": 6.29, "refractive_index_at_589_nm": 2.66, "refractive_index_at_589_nm_by_polarisation": {"along b": 2.44, "along a": 2.66, "perpendicular to the ab plane": 2.87}, "birefringence_at_long_wavelengths": 0.366, "birefringence_at_589_nm": 0.431, "abbe_number": 13, "onset_of_direct_absorption_at_1_per_μm_eV": 3.23, "onset_above_band_gap_eV": 0.09, "onset_of_direct_absorption_at_10_per_μm_eV": 3.43, "direct_absorption_at_589_nm_per_μm": 0, "efficiency_of_an_ideal_solar_cell_0.5_μm_thick_by_direct_absorption_percent": 2.6}, "ground_state": {"method": "r²SCAN+rVV10", "program": "dft", "energy_above_hull_meV_per_atom": 26, "magnetic_order": "none"}, "notes_on_the_results": {"notes": ["Every transition is moved up by 0.70 eV, which makes the least direct gap 3.20 eV, as in HSE06. The band gap in HSE06 is 3.14 eV, and without phonons nothing is absorbed between the two.", "The transition across r²SCAN+rVV10's least direct gap, at a point near k = (0.02, 0.01, 0.18), is weak: its Kane energy 2|p|²/m is 0.15 eV, as a mean over polarisations. The first transition at that point whose mean Kane energy is 1 eV or more lies 0.63 eV higher.", "Some polarisation reaches 1 per μm at 3.21 eV, and at 3.35 eV all of them do, a spread of 0.14 eV. The first polarisation lies along b and the last nearly perpendicular to the ab plane, 90° apart.", "Up to 10 eV, the mean ε₂, smoothed by 0.1 eV, has peaks of 10 at 5.1 eV and 7.4 at 9.0 eV.", "Sunlight (AM1.5G) offers 1.2 mA/cm² above the band gap of 3.14 eV, of which a film 500 nm thick on a mirror, with no reflection at its front, absorbs 1.0 by direct transitions. With only the radiative loss of a perfect absorber with that gap, a film's efficiency would be 2.6%.", "The remaining notes are on the crystal's structure and ground state.", "Another structure of this formula, one from the Materials Project in space group P2_1/c too, made of separate P₄S₆ molecules, lies 16 meV per atom below the crystal."]}, "run_times": {"this_property": ["HSE06 single point with band energies (20 atoms, 24 k-points, bands at 7 k-points): 22 s on 16 vCPUs (AMD EPYC).", "r²SCAN+rVV10 single point with independent-particle optics (20 atoms, 40 k-points, 20-point k-mesh for the optics, 141 bands, k·p interpolation between the k-points): 22 s on 16 vCPUs (AMD EPYC).", "r²SCAN+rVV10 single point with independent-particle optics (20 atoms, 40 k-points, 1 k-point for the optics, 34 empty bands): 17 s on 16 vCPUs (AMD EPYC).", "Together these used 16 vCPU-minutes."]}}